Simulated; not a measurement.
{"formula": "Mn2(SO4)(OH)2", "space_group": "C2/c", "property": "Bader charges", "method": {"name": "r²SCAN+U (U = 1.7 eV on Mn), with Bader's analysis of the density", "program": "our DFT code", "known_error": "In our tests on over 100 crystals, our DFT code's and VASP's mean charges of an element differed by 0.01 e in the median, and by about 0.3 e at most, in perchlorates, where our DFT code's match a calculation with all the electrons."}, "notes": ["Sites are numbered by element in the order of the structure's list, and are given only where an element's atoms differ by 0.05 e or more.", "A Bader charge is not an oxidation state: in a salt it's usually smaller, and in an alloy it also counts how the atoms share the space.", "Our own script averages the atoms' charges, and gives any maximum of the density on a bond between two like atoms of a non-metal or metalloid to those atoms.", "The remaining notes are on the crystal's structure and ground state.", "In our tests on oxides of divalent Mn or Ni, the gap in r²SCAN with a U was mostly too narrow, by up to 1.8 eV.", "r²SCAN+U can choose the wrong magnetic order, or give one to a crystal that really has none."], "values": {"mean_charges_e": {"Mn": 1.59, "H": 0.61, "S": 4.07, "O": -1.41}, "charges_of_unlike_sites_e": {"O1": -1.44, "O2": -1.45, "O3": -1.34}, "mean_basin_volumes_Å3": {"Mn": 10.8, "H": 2.1, "S": 3.5, "O": 14.7}}, "structure": {"cell": {"a": 11.275, "b": 7.486, "c": 6.138, "beta": 115.2}, "sites": [["Mn", "8f", 0.2509, 0.0975, 0.3187], ["H", "8f", 0.0921, 0.3619, 0.1959], ["S", "4e", 0, 0.8136, 0.25], ["O", "8f", 0.0482, 0.2981, 0.6066], ["O", "8f", 0.1092, 0.0712, 0.9149], ["O", "8f", 0.1855, 0.3668, 0.298]], "relaxed_in": "r²SCAN+U (U = 1.7 eV on Mn)", "starting_structure": "a measured one from the Crystallography Open Database"}, "ground_state": {"method": "r²SCAN+U", "program": "our DFT code", "energy_above_hull_meV_per_atom": 0, "magnetic_order": "antiferromagnetic"}, "run_times": {"this_property": ["Our DFT code, r²SCAN+U single point with Bader charges (44 atoms, 90 k-points, spin-polarised): 92 s on 16 vCPUs (AMD EPYC)."]}}